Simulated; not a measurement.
{"formula": "RbH2PO4", "space_group": "I-42d", "property": "relaxed structure and ground state", "method": {"name": "BEEF-vdW", "program": "VASP 6.6.1", "in_general": "The crystal is relaxed with density functional theory in VASP, a plane-wave PAW code, using BEEF-vdW, a nonlocal van der Waals functional that was trained on molecules, solids and surfaces, with spin. DFT starts from a learned potential's guess (PET-MAD or PET-OMat) where that lies near the starting structure, and from the starting structure too where the guess goes far. A few collinear magnetic orders are tried wherever a moment survives, and the relaxation keeps the starting symmetry unless such an order lowers it. All this is at 0 K, for perfectly ordered crystals, without zero-point energy, spin–orbit coupling or a Hubbard U. VASP gives the energies, forces and stresses, and our own optimiser moves the atoms and the cell, with the stress corrected for the finite cutoff.", "caveats": ["In the real crystal, the H of each of the shortest hydrogen bonds lies in one of two places at random. Here it lies midway between them."]}, "structure": {"cell": {"a": 7.686, "c": 7.479}, "sites": [["Rb", "4a", 0, 0, 0], ["H", "8d", 0.3684, 0.25, 0.125], ["P", "4b", 0, 0, 0.5], ["O", "16e", 0.0931, 0.6376, 0.8687]], "relaxed_in": "BEEF-vdW", "starting_structure": "a calculated one from the Materials Project", "before_relaxation": {"space_group": "I-42d", "cell": {"a": 7.63, "c": 7.481}, "sites": [["Rb", "4a", 0, 0, 0], ["H", "8d", 0.3651, 0.25, 0.125], ["P", "4b", 0, 0, 0.5], ["O", "16e", 0.0918, 0.6406, 0.8681]]}}, "values": {"volume_Å3_per_atom": 13.81, "density_g_per_cm3": 2.74, "formation_energy_eV_per_atom": -1.777, "band_gap_eV": 5.34, "least_direct_gap_eV": 5.37, "magnetic_order": "none"}, "notes_on_the_results": {"notes": ["Relaxed RbH₂PO₄: space group I-42d, 16 atoms in the primitive cell, 13.81 Å³ per atom, 2.74 g/cm³", "Neighbours: Rb has 8 O (4 at 3.04 and 4 at 3.12 Å). H has 2 O at 1.21 Å (176° apart). P has 4 O at 1.56 Å. O has 1 H at 1.21 Å, 1 P at 1.56 Å and 2 Rb at 3.04 and 3.12 Å.", "Formation energy: −1.777 eV per atom, from bcc Rb (space group Im-3m), H₂ molecules, black P (space group Cmce; measured enthalpies start from red P or else from white P, which lies higher) and O₂ molecules.", "Magnetism: no moments survive from a start with parallel spins.", "Band gap (BEEF-vdW): 5.34 eV, indirect, from a point near k = (0.28, 0.28, 0) to Γ. The least direct gap is 5.37 eV, at Γ. Here k is in the reciprocal axes of the conventional cell."]}, "run_times": {"this_calculation": ["The learned potential PET-MAD, first guess at the structure, which DFT may not use (16 atoms): 11 s on 4 vCPUs (AMD EPYC).", "VASP, BEEF-vdW single point, 2 runs (16 atoms): 38 s (5×5×5 k-mesh) and 42 s (3×3×3 k-mesh, spin-polarised, light settings) on 32 vCPUs (Intel Xeon).", "The learned potential PET-OMat, finite-difference Hessian to precondition DFT's relaxation (16 atoms): 11 s on 4 vCPUs (Intel Xeon).", "VASP, BEEF-vdW relaxation (16 atoms, 3×3×3 k-mesh, 3 steps): 53 s on 32 vCPUs (AMD EPYC).", "VASP, BEEF-vdW single point with band energies (16 atoms, 45 k-points, bands at 47 k-points): 43 s on 32 vCPUs (Intel Xeon).", "Together these used 95 vCPU-minutes."]}}